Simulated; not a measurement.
{"material": "amorphous La₅₂Hf₄₈ oxide", "nominal_atomic_percent": {"Hf": 17.52, "La": 18.98, "O": 63.5}, "how_its_cells_were_made": "The learned potential PET-MAD-S 1.6 cooled 6 melts of about 100 atoms (starting temperature 4400 to 4500 K) at 98 to 290 K/ps, with its pressure corrected to DFT's, to 45% of their starting temperature, and then to 300 K in a few ps. VASP, in r²SCAN+rVV10 without spin, then relaxed each glass's atoms and volume at 0 K. Springs kept the hot anions from pairing. So fast a quench leaves more disorder than a real glass has, and the composition may really crystallise or unmix.", "cell": "Number 5 of 6. One cell's values scatter about the glass's.", "atoms_in_the_cell": {"Hf": 17, "La": 18, "O": 61}, "structure": {"method": "A learned potential's quench, last relaxed in r²SCAN+rVV10 by our DFT code.", "cubic_cell_side_angstrom": 11.286, "positions_angstrom": {"Hf": [[7.11, 6.27, 0.35], [6.27, 2.0, 5.54], [10.56, 4.21, 6.58], [2.83, 7.74, 0.98], [8.62, 8.48, 9.46], [4.5, 10.49, 3.2], [3.64, 1.13, 11.06], [10.69, 8.72, 4.47], [8.32, 9.2, 2.46], [1.59, 4.59, 9.97], [9.76, 4.88, 9.41], [6.82, 1.01, 2.13], [0.25, 7.26, 7.82], [9.11, 11.18, 0.01], [0.67, 3.32, 1.68], [1.05, 10.7, 1.94], [8.9, 3.32, 0.58]], "La": [[9.18, 1.21, 8.12], [2.58, 1.68, 4.24], [9.91, 1.08, 3.98], [1.69, 5.67, 4.14], [4.1, 4.47, 1.2], [2.68, 8.93, 5.86], [3.99, 4.56, 6.52], [5.24, 7.16, 3.56], [6.97, 9.42, 5.98], [4.56, 0.08, 7.86], [5.94, 3.68, 9.34], [7.84, 4.4, 3.41], [10.63, 6.77, 0.9], [1.13, 10.11, 9.82], [7.66, 5.92, 6.65], [5.77, 9.63, 0.17], [1.42, 1.78, 7.61], [4.42, 7.24, 8.95]], "O": [[7.95, 4.36, 10.36], [0.79, 1.41, 2.58], [4.99, 0.08, 10.1], [8.89, 9.15, 0.45], [8.67, 5.32, 1.41], [11.22, 10.42, 3.66], [1.23, 7.94, 4.16], [2.4, 3.57, 2.81], [8.97, 6.63, 10.41], [4.81, 9.31, 4.77], [8.5, 10.52, 9.44], [4.79, 0.75, 1.73], [10.74, 4.17, 11.21], [8.81, 9.76, 4.48], [7.63, 1.87, 3.98], [11.08, 8.61, 6.4], [7.21, 0.59, 6.67], [11.1, 11.01, 0.34], [9.32, 4.78, 5.18], [2.64, 0.09, 6.42], [5.43, 5.57, 10.76], [2.49, 11.0, 0.6], [3.09, 4.54, 8.72], [10.65, 8.56, 9.21], [2.65, 0.81, 9.32], [1.09, 8.65, 1.13], [7.11, 7.28, 4.92], [3.65, 6.56, 5.36], [4.87, 9.13, 7.55], [6.69, 7.9, 10.24], [9.19, 1.81, 10.53], [6.54, 10.28, 2.82], [10.63, 2.18, 6.13], [3.29, 6.39, 2.43], [3.68, 8.56, 10.67], [9.75, 7.82, 2.9], [2.14, 3.29, 5.77], [5.11, 2.41, 7.23], [6.05, 5.41, 2.12], [6.18, 4.02, 5.21], [9.94, 2.89, 2.28], [8.86, 3.67, 7.88], [4.25, 8.88, 1.99], [0.27, 6.09, 9.63], [4.95, 1.0, 4.47], [8.84, 0.03, 2.13], [7.93, 8.12, 7.65], [4.66, 2.83, 10.94], [9.8, 5.99, 7.72], [2.55, 10.69, 3.44], [0.35, 5.2, 2.29], [0.15, 3.71, 8.57], [6.98, 7.84, 1.71], [7.18, 2.87, 1.51], [0.68, 5.7, 6.4], [1.95, 3.08, 0.07], [2.1, 8.03, 8.06], [11.21, 0.3, 8.5], [5.72, 5.5, 7.87], [2.47, 5.99, 11.21], [7.13, 0.29, 0.34]]}}, "density": {"method": "The volume that VASP's r²SCAN+rVV10 gave after the learned potential's quench.", "known_error": "It was 4% from the measured density (root mean square) in 45 oxide glasses and dense films.", "g_per_cm3": 7.52}, "thermal_conductivity": {"method": "Calculated by the harmonic theory of Allen and Feldman, in r²SCAN+rVV10 without spin, by our plane-wave PAW DFT code. That relaxed the cell's atoms again at its volume, to 0.003 eV/Å, and found its force constants by perturbation theory, at 500 eV and Γ. They were interpolated to 4×4×4 wavevectors, with the long-ranged forces of the Born charges. A mode's diffusivity sums its couplings to the others by the heat flux, and we gave that sum's delta function a Gaussian's standard deviation of 0.97 meV, which is four spacings of the lower half of the modes. The modes have Bose–Einstein statistics, and the structure is frozen at every temperature. Anharmonicity, the long free paths of sound waves, any electrons' heat and a film's interfaces are left out.", "known_error": "It usually reads low, and it failed its check on films. For about 55 bulk oxide glasses at room temperature, it gave a median 0.8 of the measured value, and 0.65 to 1.1 for eight in ten. About a quarter of those were measured as diffusivities, which we multiplied by our own heat capacities. For 19 oxide and nitride films the median was 0.8 too, but that range was 0.5 to 1.6, and it predicted the changes between one laboratory's films no better than assuming none. In–Zn and In–Ga–Zn oxides read 0.45 to 0.75, and no oxide of Hf or Zr could be checked. Other temperatures are nearly unchecked, and the cold values can be much lower still, as Si₃N₄'s was at 100 K.", "cautions": ["Some of these results are doubtful; see the notes after them."], "at_300_k_w_per_m_k": 0.733, "along_x_y_and_z_at_300_k_w_per_m_k": [0.713, 0.716, 0.77], "by_temperature_w_per_m_k": {"100 K": 0.403, "150 K": 0.534, "200 K": 0.627, "250 K": 0.69, "300 K": 0.733, "400 K": 0.786, "500 K": 0.814, "600 K": 0.83}, "notes_on_the_results": {"cautions": ["In this cell, the Bragg reflections are near or over our limit for a glass, so there may be some crystalline order."]}}, "dielectric_response": {"method": "Perturbation theory in r²SCAN+rVV10 by our DFT code, on a shifted 2×2×2 mesh, with the ions' part from the harmonic modes at Γ. One soft mode can dominate that part in a cell.", "known_error": "These weren't themselves checked against measurements. In 356 oxide cells both constants were a median 2% above those of a method in VASP, whose static constant erred by about 25% against measured oxides. That one was 1.6 to 1.8 times too high for five of nine films with much La or Zr, and only 0.4 to 0.6 of the four highest measured constants, those of Nb₂O₅, SrTa₂O₆, LaLuO₃ and a bismuth borate.", "electronic_dielectric_constant": 4.19, "static_dielectric_constant": 22.8, "mean_born_charges_e": {"Hf": 4.8, "La": 4.16, "O": -2.57}}, "notes_on_the_results": {"remarks": ["2 of the 6 melts showed Bragg peaks at first, and ended amorphous only when cooled again, faster."]}, "run_times": ["r²SCAN+rVV10 relaxation, perturbation theory with a field and Allen–Feldman sums in our DFT code (96 atoms): 753 s on 16 vCPUs (AMD EPYC)."]}